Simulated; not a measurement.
{"formula": "Ba3Ag2In", "space_group": "Cmmm", "property": "Bader charges", "method": {"name": "r²SCAN, with Bader's analysis of the density", "program": "our DFT code", "known_error": "In our tests on over 100 crystals, our DFT code's and VASP's mean charges of an element differed by 0.01 e in the median, and by about 0.3 e at most, in perchlorates, where our DFT code's match a calculation with all the electrons."}, "notes": ["A Bader charge is not an oxidation state: in a salt it's usually smaller, and in an alloy it also counts how the atoms share the space.", "Our own script averages the atoms' charges, and gives any maximum of the density on a bond between two like atoms of a non-metal or metalloid to those atoms.", "Electrons between the atoms, as in an electride, count as an atom's unless the density has a maximum there."], "structure": {"cell": {"a": 5.924, "b": 17.716, "c": 4.081}, "sites": [["Ba", "2a", 0, 0, 0], ["Ba", "4i", 0, 0.3299, 0], ["Ag", "4j", 0, 0.161, 0.5], ["In", "2c", 0.5, 0, 0.5]], "relaxed_in": "r²SCAN", "starting_structure": "a calculated one from the Alexandria database"}, "values": {"mean_charges_e": {"Ba": 1.13, "Ag": -1.07, "In": -1.25}, "mean_basin_volumes_Å3": {"Ba": 30.8, "Ag": 38.9, "In": 44.1}}, "ground_state": {"method": "r²SCAN", "program": "our DFT code", "energy_above_hull_meV_per_atom": 38, "magnetic_order": "none"}, "run_times": {"this_property": ["Our DFT code, r²SCAN single point with Bader charges (6 atoms, 384 k-points): 18 s on 4 vCPUs (AMD EPYC)."]}}